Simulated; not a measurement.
{"formula": "ScIn(PO4)2", "space_group": "I-4m2", "property": "spin–orbit splittings at the band edges", "method": {"name": "r²SCAN with spin–orbit coupling", "program": "dft", "known_error": "In our tests on 11 semiconductors with no atom heavier than tellurium, r²SCAN's split-off energies were typically 5% under the measured ones (in Carrier and Wei, arXiv:cond-mat/0403409), while its gaps are usually too narrow, and its spin splittings have had only one test against measurement (Sakano et al., arXiv:1205.3005)."}, "notes": ["The bands, and so the gap, were made self-consistent with spin–orbit coupling, with no atom moved.", "The remaining notes are on the crystal's structure and ground state.", "The gap in r²SCAN is typically 20 to 30% too narrow, by our tests."], "values": {"r²SCAN_gap_without_the_coupling_eV": 4.78, "r²SCAN_gap_with_the_coupling_eV": 4.78, "valence_top_at": "Γ", "conduction_bottom_at": "Γ", "valence_spin_splitting_meV": 0, "valence_spin_splitting_coefficient_α_eV_Å": "under 0.05", "conduction_spin_splitting_meV": 0, "conduction_spin_splitting_coefficient_α_eV_Å": "under 0.05"}, "structure": {"cell": {"a": 6.642, "c": 5.847}, "sites": [["Sc", "2a", 0, 0, 0], ["In", "2c", 0, 0.5, 0.25], ["P", "2b", 0, 0, 0.5], ["P", "2d", 0, 0.5, 0.75], ["O", "8i", 0.177, 0, 0.6698], ["O", "8i", 0.319, 0, 0.0848]], "relaxed_in": "r²SCAN", "starting_structure": "a calculated one, made by putting other elements into a structure from the Materials Project or the Crystallography Open Database and relaxing it with the learned potential PET-OMat"}, "ground_state": {"method": "r²SCAN", "program": "dft", "energy_above_hull_meV_per_atom": 17, "magnetic_order": "none"}, "notes_on_the_results": {"notes": ["Without the coupling, neither edge is a threefold level that lies clear of the other bands, so no split-off energy is given.", "Spins at the valence edge: the band's two branches lie within 1 meV of each other. Near Γ they have no splitting that is linear in k, or one with a coefficient under 0.05 eV Å.", "Spins at the conduction edge: the band's two branches lie within 1 meV of each other. Near Γ they have no splitting that is linear in k, or one with a coefficient under 0.05 eV Å."]}, "run_times": {"this_property": ["r²SCAN+SOC single point with band energies (12 atoms, 4×4×4 k-mesh, with a search for the band edges over many further k-points): 15 s on 16 vCPUs (AMD EPYC)."]}}